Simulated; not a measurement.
{"formula": "CaAu2In5", "space_group": "Immm", "property": "optical response and colour of a metal", "method": {"name": "r²SCAN", "program": "dft", "known_error": "In our tests on 21 metals, its reflectance near 633 nm missed the measured one by 4 percentage points in the median, but by 19 to 28 in copper, TiN and AuAl₂, and in an earlier test by 38 in VN."}, "notes": ["The spectrum is that of independent particles, without local fields or spin–orbit coupling. The free electrons' damping isn't calculated, but taken as 0.1 eV. The transitions between bands are smeared by 0.1 eV, and their lifetimes, which would smooth peaks and dips, are left out.", "A reflectance is a flat surface's at normal incidence, and the colour is that of its mirror reflection in daylight. They and ε are means over polarisations. The film is free-standing and has that mean ε, and the sunlight is AM1.5G. The sphere is far smaller than the wavelength, and a value for a range is a mean over photon energy.", "r²SCAN puts the filled d bands of Au too high, so any transitions from them begin too low, in a true metal by some tenths of an eV.", "The lowest plasmon is taken as the first energy at which ε₁ rises through zero with an ε₂ under 2, or under 5 if that zero is sharp. The strongest peak of energy loss can lie far higher. Over 8 eV ε₁ often grazes zero, so the plasmon can be many eV wide, and another zero could have counted. Its energy hasn't been tested against measurement."], "values": {"unscreened_plasma_energy_of_free_electrons_eV": 5.0, "least_unscreened_plasma_energy_over_polarisations_eV": 4.41, "polarisation_of_plasmon_and_onset": "along a", "lowest_plasmon_eV": 10.9, "interband_onset_eV": null, "reflectance_percent": {"450 nm": 70, "550 nm": 71, "633 nm": 73, "650 nm": 73}, "permittivity_at_633_nm": {"ε1": -20, "ε2": 30}, "interband_ε2": {"0.5 eV": 65, "0.75 eV": 72, "1 eV": 44, "1.25 eV": 52, "1.5 eV": 48, "2 eV": 28, "3 eV": 12, "5 eV": 2.8}, "plasmonic_quality_−ε1/ε2_at_633_nm": 0.65, "colour_CIELAB": {"L*": 88, "a*": 1, "b*": 1, "C*": 1}, "sunlight_absorbed_by_an_opaque_piece_percent": 29, "daylight_through_a_10_nm_film_percent": 15, "width_of_hyperbolic_range_eV": 0.0, "absorption_of_a_small_sphere_in_water_um2_per_um3": {"400 to 700 nm": 11, "700 to 1350 nm": 3.0}, "mean_interband_ε2_from_800_to_2500_nm": 56}, "structure": {"cell": {"a": 4.34, "b": 8.382, "c": 10.566}, "sites": [["Ca", "2a", 0, 0, 0], ["Au", "4j", 0.5, 0, 0.2276], ["In", "2d", 0.5, 0, 0.5], ["In", "8l", 0, 0.19, 0.3519]], "relaxed_in": "r²SCAN", "starting_structure": "a guess, made by putting other elements into a known structure and scaling its cell"}, "ground_state": {"method": "r²SCAN", "program": "dft", "energy_above_hull_meV_per_atom": 70, "magnetic_order": "none"}, "notes_on_the_results": {"notes": ["The free electrons' plasma energy is 5.00 eV (5.7 along a, 4.8 along b and 4.4 along c). The plasmon is given for light polarised along a, where the crystal conducts best. That polarisation's ε₁ first rises through zero at 1.10 eV, but with an ε₂ of 31 that is too damped to count as a plasmon. The lowest zero that is sharp, or has little loss, is the plasmon at 10.90 eV.", "Up to 8 eV, the mean ε₂ of the transitions between bands has local peaks of 72 at 0.7 eV and 55 at 1.4 eV. For light polarised along a, the ε₂ of the transitions between bands is already over 1 at 0.3 eV, the lowest energy that is looked at, so no onset is given. A clear window, in which it stays under 1 just above the plasmon, is looked for only where the plasmon lies under 5 eV.", "At 633 nm, depending on the polarisation, it reflects 72% along a, 74% along b and 73% along c, a contrast of 2 points.", "The absorption of a small sphere of it in water has no strong, clear peak between 0.5 and 5 eV, but rises to 181 μm² per μm³ by 5 eV. The sphere's plasmon needs ε₁ near −3.5 and a small ε₂.", "From 0.48 eV to 0.77 eV, ε₁ is negative for one polarisation and positive for another, and that is the widest of several such stretches. But to count as hyperbolic it has to be larger in size than ε₂ in both, and no such range is 0.05 eV wide. Within that stretch it comes nearest at 0.64 eV, where ε is −38 + 48i along a, −12 + 115i along b and 11 + 81i along c."]}, "run_times": {"this_property": ["r²SCAN single point with independent-particle optics (8 atoms, 320 k-points, 80-point k-mesh for the optics, 117 bands, k·p interpolation between the k-points): 1.7 min on 4 vCPUs (AMD EPYC)."]}}